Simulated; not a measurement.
{"formula": "CaLa2NpN4", "space_group": "Fmm2", "property": "refractive index and optical absorption", "method": {"name": "r²SCAN by independent particles, moved to HSE06's gap, without excitons, local fields, phonons or spin–orbit coupling", "program": "dft", "known_error": "In our test on PbTe, whose gap spin–orbit coupling nearly closes, this method falsely made it a solar cell of 28% efficiency."}, "notes": ["Spin–orbit coupling, which is left out, splits a partly filled f shell, and may change the gap and this spectrum markedly.", "The onsets share the error of HSE06's gap. We have no test on such magnets, and in our tests on four magnetic dioxides of actinides HSE06 missed the measured gap by 0.3 eV on average.", "Coordinates of k are in the reciprocal axes of the conventional cell.", "The remaining notes are on the crystal's structure and ground state.", "A partly filled 5f shell has several states in r²SCAN, and a calculation can end in one that is up to 0.1 eV per atom above the lowest, with another gap and another ranking of the magnetic orders.", "The ground state's moments on neptunium are the spins alone, without the orbital moments that spin–orbit coupling brings. The real moments on neptunium, and their order, may be quite different, or they may vanish.", "r²SCAN puts the filled 5f levels of neptunium too high and the empty ones too low, so the real gap may be much wider than r²SCAN's.", "With spin–orbit coupling a gap in r²SCAN is usually too narrow, so it needn't be nearer the real one than the gap without.", "r²SCAN can choose the wrong magnetic order, or give one to a crystal that really has none."], "caution": "Some of these results are doubtful; see the notes after them.", "structure": {"cell": {"a": 7.302, "b": 10.283, "c": 7.306}, "sites": [["Ca", "4a", 0, 0, 0], ["La", "8b", 0.25, 0.25, 0.2445], ["Np", "4a", 0, 0, 0.4864], ["N", "8c", 0, 0.2211, 0.4991], ["N", "8d", 0.2339, 0, 0.2812]], "relaxed_in": "r²SCAN", "starting_structure": "a calculated one from the Alexandria database"}, "values": {"refractive_index_at_long_wavelengths": 2.92, "electronic_permittivity": 8.55, "refractive_index_at_589_nm": 2.75, "refractive_index_at_589_nm_by_polarisation": {"along a": 2.9, "along b": 2.66, "along c": 2.7}, "birefringence_at_long_wavelengths": 0.074, "birefringence_at_589_nm": 0.298, "abbe_number": null, "onset_of_direct_absorption_at_1_per_μm_eV": 1.34, "onset_above_band_gap_eV": 0.41, "onset_of_direct_absorption_at_10_per_μm_eV": 1.5, "direct_absorption_at_589_nm_per_μm": 18, "efficiency_of_an_ideal_solar_cell_0.5_μm_thick_by_direct_absorption_percent": 20.5}, "ground_state": {"method": "r²SCAN", "program": "dft", "energy_above_hull_meV_per_atom": 40, "magnetic_order": "ferromagnetic", "kind_of_order_is_decided_in_this_method": false}, "notes_on_the_results": {"notes": ["Spin–orbit coupling takes much of r²SCAN's gap, so this spectrum, which lacks it, may be far from the real one.", "Every transition is moved up by 0.80 eV, which makes the least direct gap 1.33 eV, as in HSE06. The band gap in HSE06 is 0.94 eV, and without a phonon or the flip of a spin nothing is absorbed between the two.", "The transition across r²SCAN's least direct gap, at a point near k = (0.08, 0.94, 0.25), is weak: its Kane energy 2|p|²/m is 0.06 eV, as a mean over polarisations (0.09 along a, 0.01 along b and 0.07 along c). No transition at that point up to 3.0 eV higher has a mean Kane energy of 1 eV.", "The polarisations' onsets lie close together: their spread, from where one reaches 1 per μm to where all do, is 0.04 eV.", "Up to 8 eV, the mean ε₂, smoothed by 0.1 eV, has peaks of 5.0 at 2.0 eV and 6.7 at 5.0 eV.", "Light of 589 nm lies above the direct gap, so the index there is the real part of a complex one, which we haven't tested and which can change fast with the wavelength. The mean index doesn't rise from 656 nm to 486, where it is 3.24 and 2.72, so it has no Abbe number.", "Sunlight (AM1.5G) offers 51.5 mA/cm² above the band gap of 0.94 eV, of which a film 500 nm thick on a mirror, with no reflection at its front, absorbs 34.7 by direct transitions. With only the radiative loss of a perfect absorber with that gap, a film's efficiency would be 20.5%. That is as uncertain as the absorption near the edge.", "The shift exceeds the gap that it corrects, so the strength of the absorption near the edge is uncertain. Where that absorption is strong, the index is uncertain too, even at long wavelengths. In a magnet one shift for all transitions is crude, and those within an ion's own shell, which colour many such crystals, are missing. Its magnetic order, with its orbitals, has less symmetry than the given structure, and so adds to any difference between polarisations. Domains, or warmth, would average that part out. With Np, spin–orbit coupling could lower the edge by anything from almost nothing to about 1.2 eV, and no value from this spectrum is corrected for that. If p, d or f levels of Np form a band edge, spin–orbit coupling mixes them, which can brighten a weak or forbidden transition, though not one that parity forbids. r²SCAN misplaces the f levels of La and Np, so the transitions from or to them are unreliable.", "The order of its spins splits polarisations that the given structure makes alike, so the spread of the onsets is unsure, and the birefringence may owe something to that order.", "The remaining notes are on the crystal's structure and ground state.", "The magnetic order is undecided, since an order that lay near or below parallel spins in rougher runs has no final run on this structure.", "A distortion to a lower symmetry shifts atoms by up to 0.04 Å, which is averaged out in the structure that is given."]}, "run_times": {"this_property": ["HSE06 single point with band energies (8 atoms, 4×4×4 k-mesh, bands at 4 k-points, spin-polarised): 5.8 min on 16 vCPUs (Intel Xeon).", "PBEsol+U single point, 2 runs (8 atoms, 3×3×3 k-mesh, spin-polarised): 16 to 53 s each on 4 vCPUs (Intel Xeon).", "PBEsol+U search for the lowest filling of the orbitals (8 atoms, 3×3×3 k-mesh, spin-polarised, light settings): 2.0 min on 4 vCPUs (Intel Xeon).", "HSE06 single point with band energies, with its SCF unconverged, 2 runs (8 atoms, 4×4×4 k-mesh, bands at 4 k-points, spin-polarised): 60 to 76 s each on 16 vCPUs.", "r²SCAN single point with independent-particle optics, 2 runs (8 atoms, 294 k-points, spin-polarised): 4.0 min (1 k-point for the optics, 53 empty bands) and 11 min (70 empty bands, k·p interpolation between the k-points) on 16 vCPUs (Intel Xeon).", "Together these used 6.3 vCPU-hours."]}}